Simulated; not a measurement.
{"formula": "BaZrF6", "space_group": "R-3", "property": "spin–orbit splittings at the band edges", "method": {"name": "r²SCAN with spin–orbit coupling", "program": "dft", "known_error": "In our tests on 11 semiconductors with no atom heavier than tellurium, r²SCAN's split-off energies were typically 5% under the measured ones (in Carrier and Wei, arXiv:cond-mat/0403409), while its gaps are usually too narrow, and its spin splittings have had only one test against measurement (Sakano et al., arXiv:1205.3005)."}, "notes": ["The bands, and so the gap, were made self-consistent with spin–orbit coupling, with no atom moved.", "The crystal has an inversion, which with time reversal keeps every level twofold, so no band's spins are split.", "Coordinates of k are in the reciprocal axes of the conventional cell.", "The remaining notes are on the crystal's structure and ground state.", "The gap of a halide in r²SCAN is typically 25 to 35% too narrow, by our tests."], "caution": "Some of these results are doubtful; see the notes after them.", "values": {"r²SCAN_gap_without_the_coupling_eV": 7.42, "r²SCAN_gap_with_the_coupling_eV": 7.41, "valence_top_at": "near k = (0.1, 0.12, 0.1)", "conduction_bottom_at": "zone-boundary point k = (0.5, 0.5, 0)", "valence_spin_splitting_meV": 0, "valence_spin_splitting_coefficient_α_eV_Å": 0, "conduction_spin_splitting_meV": 0, "conduction_spin_splitting_coefficient_α_eV_Å": 0}, "structure": {"cell": {"a": 7.421, "c": 7.487}, "sites": [["Ba", "3a", 0, 0, 0], ["Zr", "3b", 0, 0, 0.5], ["F", "18f", 0.0647, 0.2369, 0.6684]], "relaxed_in": "r²SCAN", "starting_structure": "a calculated one from the Open Quantum Materials Database"}, "ground_state": {"method": "r²SCAN", "program": "dft", "energy_above_hull_meV_per_atom": 37, "magnetic_order": "none"}, "notes_on_the_results": {"notes": ["Without the coupling, the conduction edge at the zone-boundary point k = (0.5, 0.5, 0) has three levels within 224 meV. With it, the second pair of levels there lies 192 meV higher than the first, and the third 269 meV higher. The closest fit to one threefold level has a split-off energy of 101 meV, with the reverse of the coupling's sign in p orbitals. That doesn't count as a value, since unrelated levels can fit an energy so far under their spread by chance.", "Without the coupling, the valence edge isn't a threefold level that lies clear of the other bands, so it gets no split-off energy.", "The remaining notes are on the crystal's structure and ground state.", "The crystal lies 37 meV per atom above another structure of this formula, a measured one (COD 2106543) in space group P2_1/c."]}, "run_times": {"this_property": ["r²SCAN+SOC single point with band energies (8 atoms, 81 k-points, with a search for the band edges over many further k-points): 7 s on 16 vCPUs (AMD EPYC)."]}}